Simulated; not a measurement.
{"formula": "Mn2TiO4", "space_group": "P4_322", "property": "phonon spectrum", "method": {"name": "harmonic phonons by finite displacements in r²SCAN+U", "program": "The DFT code for the forces and phonopy 4.13 for the interpolation, with our own scripts for the force constants and sums", "known_error": "In our tests of r²SCAN on magnetic insulators, mostly with a U, the highest optical frequency at Γ, without any longitudinal shift, was typically 1% from the measured one and at worst 35% (17 crystals), and the entropy, which lacks the spins' part, up to 22% too low (4)."}, "notes": ["The force constants are from frozen waves at 6 distinct wavevectors, on a superlattice that is at least 12 Å across.", "The LO–TO splitting is from Born charges and ε∞ found by perturbation theory with PBEsol+U, on the crystal as relaxed in PBEsol+U, with a U of 3.9 eV on Mn, so the longitudinal modes and the highest frequency are less sure than the rest.", "The optical frequencies at Γ are without the shift of the longitudinal modes.", "The sums over the modes are given whether or not the crystal survives to each temperature, and leave out anharmonicity, thermal expansion and the spins' part.", "The forces are those of its calculated ferrimagnetic order at 0 K.", "An instability between the calculated wavevectors could be missed, as could a weak one to a uniform strain.", "The Debye temperature is that of a Debye spectrum with the same mean frequency, and can lie far from the usual one, which rests on the sound waves.", "The dispersion's lines are in the reciprocal axes of the conventional cell, and run from Γ up to the wave that doubles the primitive cell. A point with * is interpolated, which is least sure for the lowest branches, and can make a real mode imaginary. At ζ = 0 the longitudinal modes have their shift for that direction.", "The remaining notes are on the crystal's structure and ground state.", "In our tests on oxides of divalent Mn or Ni, the gap in r²SCAN with a U was mostly too narrow, by up to 1.8 eV.", "r²SCAN+U can choose the wrong magnetic order, or give one to a crystal that really has none."], "values": {"has_imaginary_modes": false, "highest_frequency_cm-1": 685, "optical_frequencies_at_gamma_cm-1": [91, 96, 96, 100, 103, 119, 123, 147, 150, 153, 153, 163, 164, 164, 170, 170, 174, 179, 179, 180, 187, 214, 215, 215, 245, 254, 254, 254, 274, 276, 278, 281, 281, 282, 298, 302, 302, 304, 305, 309, 314, 314, 351, 351, 357, 357, 363, 365, 373, 373, 400, 400, 404, 418, 418, 434, 439, 450, 450, 455, 462, 466, 478, 484, 487, 495, 495, 516, 516, 519, 522, 547, 547, 559, 600, 600, 611, 634, 665, 665, 677], "highest_longitudinal_frequency_at_gamma_cm-1": 685, "frequencies_at_zone_boundary_cm-1": {"Z": [70, 70, 71, 71, 106, 106, 109, 109, 123, 123, 125, 125, 143, 143, 161, 161, 168, 168, 173, 173, 176, 176, 188, 188, 200, 200, 235, 235, 243, 243, 268, 268, 278, 278, 289, 289, 299, 299, 300, 300, 311, 311, 331, 331, 352, 352, 355, 355, 361, 361, 371, 371, 398, 398, 411, 411, 424, 424, 426, 426, 446, 446, 453, 453, 483, 483, 494, 494, 506, 506, 513, 513, 519, 519, 554, 554, 604, 604, 643, 643, 645, 645, 676, 676], "X": [71, 76, 95, 104, 106, 107, 107, 116, 122, 129, 140, 145, 148, 153, 157, 159, 165, 167, 172, 179, 183, 192, 199, 210, 211, 223, 227, 245, 249, 256, 265, 267, 267, 273, 275, 280, 281, 281, 302, 303, 304, 317, 322, 322, 325, 350, 350, 357, 359, 361, 370, 392, 392, 393, 406, 408, 418, 421, 432, 445, 446, 448, 452, 458, 463, 478, 481, 501, 507, 508, 510, 514, 522, 542, 549, 551, 578, 615, 618, 649, 659, 660, 680, 681], "R": [79, 79, 81, 81, 93, 93, 115, 115, 117, 117, 138, 138, 149, 149, 159, 159, 181, 181, 182, 182, 195, 195, 212, 212, 230, 230, 235, 235, 244, 244, 252, 252, 265, 265, 282, 282, 288, 288, 294, 294, 310, 310, 328, 328, 336, 336, 352, 352, 360, 360, 371, 371, 395, 395, 408, 408, 424, 424, 432, 432, 445, 445, 461, 461, 476, 476, 485, 485, 503, 503, 517, 517, 525, 525, 546, 546, 600, 600, 639, 639, 660, 660, 683, 683], "M": [85, 92, 92, 105, 114, 114, 114, 122, 145, 147, 149, 150, 150, 164, 164, 168, 168, 168, 171, 181, 201, 201, 206, 215, 217, 233, 235, 235, 239, 251, 255, 255, 263, 273, 273, 277, 284, 284, 293, 301, 301, 320, 320, 335, 345, 346, 352, 352, 356, 359, 381, 381, 402, 402, 408, 408, 423, 423, 427, 437, 440, 453, 460, 468, 468, 483, 483, 490, 494, 507, 516, 516, 540, 542, 542, 576, 585, 585, 621, 630, 633, 667, 667, 682], "A": [107, 107, 112, 112, 112, 112, 118, 118, 130, 130, 138, 138, 150, 150, 153, 153, 173, 173, 176, 176, 210, 210, 220, 220, 230, 230, 238, 238, 250, 250, 258, 258, 265, 265, 275, 275, 280, 280, 280, 280, 316, 316, 327, 327, 338, 338, 351, 351, 360, 360, 378, 378, 403, 403, 411, 411, 421, 421, 431, 431, 444, 444, 460, 460, 475, 475, 491, 491, 493, 493, 515, 515, 534, 534, 562, 562, 606, 606, 620, 620, 647, 647, 681, 681]}, "dispersion_cm-1": {"(ζ, 0, 0)": {"ζ = 0": [0, 0, 0, 91, 96, 97, 100, 103, 119, 123, 147, 150, 153, 154, 163, 164, 165, 170, 170, 174, 179, 179, 180, 187, 214, 215, 217, 245, 254, 254, 258, 274, 276, 278, 281, 282, 298, 301, 302, 304, 305, 309, 314, 315, 329, 351, 354, 357, 357, 363, 365, 373, 390, 400, 404, 417, 418, 428, 434, 439, 450, 455, 462, 466, 471, 478, 484, 487, 495, 506, 516, 519, 522, 543, 547, 559, 597, 600, 611, 634, 650, 665, 677, 685], "ζ = 1/4*": [38, 54, 91, 94, 97, 105, 111, 116, 120, 125, 130, 144, 151, 155, 159, 163, 166, 167, 168, 170, 174, 183, 183, 206, 214, 228, 236, 242, 251, 256, 257, 263, 266, 276, 281, 282, 287, 294, 301, 302, 311, 313, 320, 320, 325, 352, 352, 357, 359, 361, 367, 374, 393, 404, 404, 416, 419, 422, 432, 442, 444, 450, 453, 462, 470, 478, 482, 490, 504, 509, 512, 519, 533, 535, 548, 550, 589, 611, 615, 639, 655, 662, 678, 684], "ζ = 1/2": [71, 76, 95, 104, 106, 107, 107, 116, 122, 129, 140, 145, 148, 153, 157, 159, 165, 167, 172, 179, 183, 192, 199, 210, 211, 223, 227, 245, 249, 256, 265, 267, 267, 273, 275, 280, 281, 281, 302, 303, 304, 317, 322, 322, 325, 350, 350, 357, 359, 361, 370, 392, 392, 393, 406, 408, 418, 421, 432, 445, 446, 448, 452, 458, 463, 478, 481, 501, 507, 508, 510, 514, 522, 542, 549, 551, 578, 615, 618, 649, 659, 660, 680, 681]}, "(ζ, ζ, 0)": {"ζ = 0": [0, 0, 0, 91, 96, 97, 100, 103, 119, 123, 147, 150, 153, 154, 163, 164, 165, 170, 170, 174, 179, 179, 180, 187, 214, 215, 217, 245, 254, 254, 258, 274, 276, 278, 281, 282, 298, 301, 302, 304, 305, 309, 314, 315, 329, 351, 354, 357, 357, 363, 365, 373, 390, 400, 404, 417, 418, 428, 434, 439, 450, 455, 462, 466, 471, 478, 484, 487, 495, 506, 516, 519, 522, 543, 547, 559, 597, 600, 611, 634, 650, 665, 677, 685], "ζ = 1/4*": [69, 73, 101, 105, 108, 113, 117, 118, 123, 124, 136, 137, 148, 149, 158, 163, 165, 169, 170, 177, 180, 181, 184, 207, 225, 235, 243, 244, 244, 248, 255, 258, 263, 274, 278, 279, 290, 291, 300, 305, 311, 313, 320, 323, 333, 347, 353, 354, 357, 365, 376, 385, 389, 402, 407, 413, 418, 418, 438, 441, 443, 447, 452, 464, 472, 482, 483, 483, 491, 507, 513, 529, 531, 538, 549, 552, 594, 603, 618, 637, 650, 664, 675, 682], "ζ = 1/2": [85, 92, 92, 105, 114, 114, 114, 122, 145, 147, 149, 150, 150, 164, 164, 168, 168, 168, 171, 181, 201, 201, 206, 215, 217, 233, 235, 235, 239, 251, 255, 255, 263, 273, 273, 277, 284, 284, 293, 301, 301, 320, 320, 335, 345, 346, 352, 352, 356, 359, 381, 381, 402, 402, 408, 408, 423, 423, 427, 437, 440, 453, 460, 468, 468, 483, 483, 490, 494, 507, 516, 516, 540, 542, 542, 576, 585, 585, 621, 630, 633, 667, 667, 682]}, "(0, 0, ζ)": {"ζ = 0": [0, 0, 0, 91, 96, 96, 100, 103, 119, 123, 150, 151, 153, 153, 164, 164, 168, 170, 170, 174, 179, 179, 180, 187, 215, 215, 216, 252, 254, 254, 254, 274, 276, 278, 281, 281, 297, 298, 302, 302, 305, 309, 315, 315, 351, 351, 357, 357, 362, 365, 373, 373, 400, 400, 404, 409, 418, 418, 434, 439, 450, 450, 455, 462, 466, 484, 487, 495, 495, 514, 516, 516, 519, 547, 547, 559, 600, 600, 611, 634, 655, 665, 665, 677], "ζ = 1/4*": [38, 38, 62, 87, 94, 100, 102, 106, 116, 120, 140, 147, 151, 154, 159, 165, 166, 170, 172, 173, 174, 177, 184, 194, 195, 211, 236, 236, 245, 247, 260, 273, 277, 285, 286, 288, 293, 296, 300, 302, 308, 311, 318, 327, 349, 355, 356, 357, 361, 366, 368, 373, 397, 402, 404, 413, 414, 425, 429, 441, 441, 450, 453, 454, 473, 487, 489, 495, 499, 513, 514, 517, 518, 528, 552, 557, 598, 609, 621, 637, 653, 655, 672, 677], "ζ = 1/2": [70, 70, 71, 71, 106, 106, 109, 109, 123, 123, 125, 125, 143, 143, 161, 161, 168, 168, 173, 173, 176, 176, 188, 188, 200, 200, 235, 235, 243, 243, 268, 268, 278, 278, 289, 289, 299, 299, 300, 300, 311, 311, 331, 331, 352, 352, 355, 355, 361, 361, 371, 371, 398, 398, 411, 411, 424, 424, 426, 426, 446, 446, 453, 453, 483, 483, 494, 494, 506, 506, 513, 513, 519, 519, 554, 554, 604, 604, 643, 643, 645, 645, 676, 676]}}, "density_of_states": {"bin_width_cm-1": 40, "percent_of_modes": [0, 1, 8, 9, 9, 6, 9, 8, 8, 5, 8, 7, 7, 5, 1, 3, 4, 1]}, "mean_frequency_cm-1": 335, "mean_frequency_by_element_cm-1": {"Mn": 192, "Ti": 296, "O": 416}, "debye_temperature_of_the_mean_frequency_K": 642, "widest_gap_cm-1": 0, "zero_point_energy_meV_per_atom": 62.3, "vibrational_free_energy_meV_per_atom": {"50 K": 62, "100 K": 61, "200 K": 52, "298 K": 36, "600 K": -52, "1000 K": -224}, "vibrational_entropy_J_per_K_mol_atoms": {"50 K": 1.0, "100 K": 4.3, "200 K": 12.5, "298 K": 19.6, "600 K": 34.9, "1000 K": 47.1}, "isochoric_heat_capacity_J_per_K_mol_atoms": {"50 K": 2.5, "100 K": 7.8, "200 K": 15.8, "298 K": 19.7, "600 K": 23.4, "1000 K": 24.4}, "isochoric_specific_heat_at_298_K_J_per_g_K": 0.622, "mean_on_site_force_constant_N_per_m": {"Mn": 147, "Ti": 313, "O": 182}, "rms_displacement_along_one_axis_at_298_K_Å": {"Mn": 0.083, "Ti": 0.073, "O": 0.08}, "rms_displacement_along_one_axis_at_0_K_Å": {"Mn": 0.044, "Ti": 0.041, "O": 0.055}, "rms_displacement_by_axis_at_298_K_Å": {"Mn": {"c": 0.085, "perpendicular to c": 0.081}, "Ti": {"c": 0.074, "perpendicular to c": 0.073}, "O": {"c": 0.081, "perpendicular to c": 0.079}}}, "measured": ["Measured on Mn2TiO4 (phase not stated): heat capacity 144.5 J/(mol K) (300 K).", "Measured on Mn2TiO4 (phase not stated): heat capacity 144.59 J/(mol K) (298 K).", "Measured on Mn2TiO4 (phase not stated): heat capacity 144.59 J/(mol K), or 20.656 J/(K·mol of atoms) (298 K).", "Measured: standard entropy 170.3 J/(mol K) (tetragonal, 298 K)."], "structure": {"cell": {"a": 6.168, "c": 8.59}, "sites": [["Mn", "4a", 0, 0.2528, 0], ["Mn", "4c", 0.2512, 0.2512, 0.625], ["Ti", "4b", 0.5, 0.245, 0], ["O", "8d", 0.0354, 0.2716, 0.2538], ["O", "8d", 0.2702, 0.4845, 0.0209]], "relaxed_in": "r²SCAN+U (U = 1.7 eV on Mn and 1.4 eV on Ti)", "starting_structure": "a calculated one from the Materials Project"}, "ground_state": {"method": "r²SCAN+U", "program": "dft", "energy_above_hull_meV_per_atom": 0, "magnetic_order": "ferrimagnetic"}, "notes_on_the_results": {"notes": ["The zone's boundary is listed only where a wave doubles the cell. The softest mode there has 52% of its kinetic energy on Mn, 24% on O and 24% on Ti, and moves the atoms mostly perpendicular to c.", "The spectrum has no gap wider than 6 cm⁻¹."]}, "run_times": {"this_property": ["r²SCAN+U single point (28 atoms, 64 k-points, spin-polarised): 75 s on 4 vCPUs (Intel Xeon Platinum 8488C).", "r²SCAN+U single point, 100 runs (spin-polarised): from 37 s (28 atoms, 64 k-points) to 2.6 min (56 atoms, 32 k-points) on 16 vCPUs (AMD EPYC), summing to 2.8 h.", "PBEsol+U single point, 2 runs (28 atoms, spin-polarised): 26 s (36 k-points) and 54 s (108 k-points) on 4 vCPUs.", "PBEsol+U relaxation (28 atoms, 36 k-points, spin-polarised, 5 steps): 16 s on 16 vCPUs (AMD EPYC).", "PBEsol+U single point with band energies (28 atoms, 108 k-points, bands at 42 k-points, spin-polarised): 37 s on 16 vCPUs (AMD EPYC).", "PBEsol+U single point with band energies (28 atoms, 108 k-points, bands at 3 k-points, spin-polarised): 59 s on 4 vCPUs (AMD EPYC).", "PBEsol+U DFPT permittivity and Born charges with their ground state (28 atoms, 54 k-points, 192-point k-mesh for the field's response in a reduced basis, spin-polarised): 6.4 min on 32 vCPUs (Intel Xeon).", "phonopy, phonon spectrum and thermal properties from given force constants (28 atoms): 5 s on 4 vCPUs (AMD EPYC).", "phonopy, phonon density of states from given force constants (28 atoms): 3 s on 4 vCPUs (AMD EPYC).", "phonopy, phonon dispersion from given force constants (28 atoms): 2 s on 4 vCPUs (AMD EPYC).", "Together these used 48 vCPU-hours."]}}